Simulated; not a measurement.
{"series": "Quadrupole couplings: perfect cells of amorphous In–Zn oxides", "what_changes": "Zn's share of the cations, and the rate of cooling where the members' names differ in it", "about": "These values are gathered from the members' own records, and the series may have further members that aren't given here. A pair of members is compared in the methods that have both. The methods disagree on it if two put it in opposite orders, each by more than any stated margin, and it's otherwise too close to tell if one is within that margin. Signs are counted likewise. A percentage is null where the mean size is within the margin. Agreement between methods doesn't show that they're right.", "quantities": [{"quantity": "the mean over a film of the mean size of ¹¹⁵In's C_Q over a cell's atoms, in MHz", "methods_and_checks": ["Plane-wave PAW DFT in VASP 6.6.1, with the potentials In_d, Ga_d_GW, Zn, O and H, at 450 eV, in a periodic amorphous cell of about 72 metal atoms, made self-consistent at the one k-point (¼, ¼, ¼). Each run begins with a rough one in PBEsol, which in a charged cell gives a BRMIX warning, as it starts from neutral atoms. Every run is a single point at a structure that r²SCAN relaxed in our DFT code, in a cell that a learned potential had quenched. r²SCAN and LAK are meta-GGAs, and HSE06 is a screened hybrid. A quadrupole coupling, as NMR sees it, is C_Q = eQV_zz/h, where V_zz is the largest principal value in size of the electric field gradient at the nucleus, with the atoms at rest and no spin. η is that tensor's asymmetry, from 0 to 1, and near 1 the sign of C_Q means little. Q is 2.85783 for ²H, −25.58 for ¹⁷O, 772 for ¹¹⁵In, 107 for ⁷¹Ga and 122 for ⁶⁷Zn, in mb (Pyykkö, Mol. Phys. 116, 1328, 2018), the last good to 8%. The cores are frozen, so their polarisation is left out. Semicore r²SCAN frees the s and p shells under the metals' d shells, with their _sv_GW potentials at 520 eV. In, Ga and Zn count as bonded to O within 2.65, 2.35 and 2.5 Å, and to H within 2.45, 2.2 and 2.25, and H to O within 1.3. Against PySCF's r²SCAN with all electrons in 11 small molecules, the gradients at In, Ga and Zn were on average 10 to 12% too small with the usual potentials, and 2 to 4% with semicore ones, which free the next s and p shells. With either they were about 4% too small at O, and 3% too large at H. In four cells of amorphous InGaZnO₄, semicore potentials raised In's by 10%, Ga's by 9% and Zn's by 4%. No value here is corrected for that. In five defects' cells with the usual potentials, a cutoff of 600 eV or four k-points moved an element's in r²SCAN by under 1% on average. No larger cell was tried, and no second code has repeated a film. Against seven measured couplings of Zn, Ga and O in crystalline oxides and hydroxides, r²SCAN's median miss was 20%, which misses our bar of 15%, LAK's 20% and HSE06's 18%. r²SCAN's were 20 to 26% too small at three Ga, 43% at the one Zn, and up to 17% too large at three O. With semicore potentials, which we tried afterwards, its median miss was 18%. We found none at In or H, or in a film. The methods share their atoms, so they can agree on a difference that is only the sample's scatter."], "members": [{"member": "In:Ga:Zn = 1:0:0, cooled at 30 K/ps", "note": "Over 7 values, with a standard error of about 2.", "r²SCAN": 196.0, "LAK": 195.0, "HSE06": 207.0, "semicore r²SCAN": 212.0}, {"member": "In:Ga:Zn = 5:0:1, cooled at 30 K/ps", "note": "Over 7 values, with a standard error of about 3.", "r²SCAN": 203.0, "LAK": 201.0, "HSE06": 214.0, "semicore r²SCAN": 220.0}, {"member": "In:Ga:Zn = 2:0:1, cooled at 30 K/ps", "note": "Over 8 values, with a standard error of about 4.", "r²SCAN": 197.0, "LAK": 195.0, "HSE06": 207.0, "semicore r²SCAN": 214.0}, {"member": "In:Ga:Zn = 1:0:1, cooled at 10 K/ps", "note": "Over 7 values, with a standard error of about 4.", "r²SCAN": 199.0, "LAK": 197.0, "HSE06": 210.0, "semicore r²SCAN": 215.0}, {"member": "In:Ga:Zn = 1:0:2, cooled at 10 K/ps", "note": "Over 7 values, with a standard error of about 5.", "r²SCAN": 189.0, "LAK": 188.0, "HSE06": 200.0, "semicore r²SCAN": 206.0}, {"member": "In:Ga:Zn = 1:0:3, cooled at 30 K/ps", "note": "Over 7 values, with a standard error of about 3.", "r²SCAN": 189.0, "LAK": 187.0, "HSE06": 199.0, "semicore r²SCAN": 206.0}, {"member": "In:Ga:Zn = 1:0:5, cooled at 30 K/ps", "note": "Over 6 values, with a standard error of about 10.", "r²SCAN": 182.0, "LAK": 181.0, "HSE06": 193.0, "semicore r²SCAN": 200.0}], "agreement": {"margin": 14.0, "all methods": {"on_each_member's_sign": {"agree": 7, "disagree": 0}, "on_each_pair's_order": {"agree": 2, "disagree": 0, "too_close_to_tell": 19}}, "LAK against r²SCAN": {"on_each_member's_sign": {"agree": 7, "disagree": 0}, "on_each_pair's_order": {"agree": 2, "disagree": 0, "too_close_to_tell": 19}, "mean_difference": -1.57, "mean_absolute_difference_as_percent_of_the_mean_size": 0.8, "mean_absolute_difference_in_changes_between_members_as_percent_of_their_mean_size": null}, "HSE06 against r²SCAN": {"on_each_member's_sign": {"agree": 7, "disagree": 0}, "on_each_pair's_order": {"agree": 2, "disagree": 0, "too_close_to_tell": 19}, "mean_difference": 10.7, "mean_absolute_difference_as_percent_of_the_mean_size": 5.5, "mean_absolute_difference_in_changes_between_members_as_percent_of_their_mean_size": null}, "semicore r²SCAN against r²SCAN": {"on_each_member's_sign": {"agree": 7, "disagree": 0}, "on_each_pair's_order": {"agree": 2, "disagree": 0, "too_close_to_tell": 19}, "mean_difference": 16.9, "mean_absolute_difference_as_percent_of_the_mean_size": 8.7, "mean_absolute_difference_in_changes_between_members_as_percent_of_their_mean_size": null}}}, {"quantity": "the mean over a film of the mean size of ¹⁷O's C_Q over a cell's atoms, in MHz", "methods_and_checks": ["Plane-wave PAW DFT in VASP 6.6.1, with the potentials In_d, Ga_d_GW, Zn, O and H, at 450 eV, in a periodic amorphous cell of about 72 metal atoms, made self-consistent at the one k-point (¼, ¼, ¼). Each run begins with a rough one in PBEsol, which in a charged cell gives a BRMIX warning, as it starts from neutral atoms. Every run is a single point at a structure that r²SCAN relaxed in our DFT code, in a cell that a learned potential had quenched. r²SCAN and LAK are meta-GGAs, and HSE06 is a screened hybrid. A quadrupole coupling, as NMR sees it, is C_Q = eQV_zz/h, where V_zz is the largest principal value in size of the electric field gradient at the nucleus, with the atoms at rest and no spin. η is that tensor's asymmetry, from 0 to 1, and near 1 the sign of C_Q means little. Q is 2.85783 for ²H, −25.58 for ¹⁷O, 772 for ¹¹⁵In, 107 for ⁷¹Ga and 122 for ⁶⁷Zn, in mb (Pyykkö, Mol. Phys. 116, 1328, 2018), the last good to 8%. The cores are frozen, so their polarisation is left out. Semicore r²SCAN frees the s and p shells under the metals' d shells, with their _sv_GW potentials at 520 eV. In, Ga and Zn count as bonded to O within 2.65, 2.35 and 2.5 Å, and to H within 2.45, 2.2 and 2.25, and H to O within 1.3. Against PySCF's r²SCAN with all electrons in 11 small molecules, the gradients at In, Ga and Zn were on average 10 to 12% too small with the usual potentials, and 2 to 4% with semicore ones, which free the next s and p shells. With either they were about 4% too small at O, and 3% too large at H. In four cells of amorphous InGaZnO₄, semicore potentials raised In's by 10%, Ga's by 9% and Zn's by 4%. No value here is corrected for that. In five defects' cells with the usual potentials, a cutoff of 600 eV or four k-points moved an element's in r²SCAN by under 1% on average. No larger cell was tried, and no second code has repeated a film. Against seven measured couplings of Zn, Ga and O in crystalline oxides and hydroxides, r²SCAN's median miss was 20%, which misses our bar of 15%, LAK's 20% and HSE06's 18%. r²SCAN's were 20 to 26% too small at three Ga, 43% at the one Zn, and up to 17% too large at three O. With semicore potentials, which we tried afterwards, its median miss was 18%. We found none at In or H, or in a film. The methods share their atoms, so they can agree on a difference that is only the sample's scatter."], "members": [{"member": "In:Ga:Zn = 1:0:0, cooled at 30 K/ps", "note": "Over 7 values, with a standard error of about 0.05.", "r²SCAN": 3.08, "LAK": 2.85, "HSE06": 3.26, "semicore r²SCAN": 3.07}, {"member": "In:Ga:Zn = 5:0:1, cooled at 30 K/ps", "note": "Over 7 values, with a standard error of about 0.03.", "r²SCAN": 2.94, "LAK": 2.74, "HSE06": 3.11, "semicore r²SCAN": 2.93}, {"member": "In:Ga:Zn = 2:0:1, cooled at 30 K/ps", "note": "Over 8 values, with a standard error of about 0.04.", "r²SCAN": 2.76, "LAK": 2.57, "HSE06": 2.91, "semicore r²SCAN": 2.75}, {"member": "In:Ga:Zn = 1:0:1, cooled at 10 K/ps", "note": "Over 7 values, with a standard error of about 0.05.", "r²SCAN": 2.65, "LAK": 2.49, "HSE06": 2.8, "semicore r²SCAN": 2.64}, {"member": "In:Ga:Zn = 1:0:2, cooled at 10 K/ps", "note": "Over 7 values, with a standard error of about 0.06.", "r²SCAN": 2.54, "LAK": 2.4, "HSE06": 2.66, "semicore r²SCAN": 2.53}, {"member": "In:Ga:Zn = 1:0:3, cooled at 30 K/ps", "note": "Over 7 values, with a standard error of about 0.04.", "r²SCAN": 2.44, "LAK": 2.31, "HSE06": 2.55, "semicore r²SCAN": 2.43}, {"member": "In:Ga:Zn = 1:0:5, cooled at 30 K/ps", "note": "Over 6 values, with a standard error of about 0.03.", "r²SCAN": 2.42, "LAK": 2.3, "HSE06": 2.51, "semicore r²SCAN": 2.41}], "agreement": {"margin": 0.09, "all methods": {"on_each_member's_sign": {"agree": 7, "disagree": 0}, "on_each_pair's_order": {"agree": 17, "disagree": 0, "too_close_to_tell": 4}}, "LAK against r²SCAN": {"on_each_member's_sign": {"agree": 7, "disagree": 0}, "on_each_pair's_order": {"agree": 17, "disagree": 0, "too_close_to_tell": 4}, "mean_difference": -0.167, "mean_absolute_difference_as_percent_of_the_mean_size": 6.2, "mean_absolute_difference_in_changes_between_members_as_percent_of_their_mean_size": 16.2}, "HSE06 against r²SCAN": {"on_each_member's_sign": {"agree": 7, "disagree": 0}, "on_each_pair's_order": {"agree": 20, "disagree": 0, "too_close_to_tell": 1}, "mean_difference": 0.139, "mean_absolute_difference_as_percent_of_the_mean_size": 5.2, "mean_absolute_difference_in_changes_between_members_as_percent_of_their_mean_size": 13.1}, "semicore r²SCAN against r²SCAN": {"on_each_member's_sign": {"agree": 7, "disagree": 0}, "on_each_pair's_order": {"agree": 20, "disagree": 0, "too_close_to_tell": 1}, "mean_difference": -0.01, "mean_absolute_difference_as_percent_of_the_mean_size": 0.4, "mean_absolute_difference_in_changes_between_members_as_percent_of_their_mean_size": 0.0}}}, {"quantity": "the mean over a film of the mean size of ⁶⁷Zn's C_Q over a cell's atoms, in MHz", "methods_and_checks": ["Plane-wave PAW DFT in VASP 6.6.1, with the potentials In_d, Ga_d_GW, Zn, O and H, at 450 eV, in a periodic amorphous cell of about 72 metal atoms, made self-consistent at the one k-point (¼, ¼, ¼). Each run begins with a rough one in PBEsol, which in a charged cell gives a BRMIX warning, as it starts from neutral atoms. Every run is a single point at a structure that r²SCAN relaxed in our DFT code, in a cell that a learned potential had quenched. r²SCAN and LAK are meta-GGAs, and HSE06 is a screened hybrid. A quadrupole coupling, as NMR sees it, is C_Q = eQV_zz/h, where V_zz is the largest principal value in size of the electric field gradient at the nucleus, with the atoms at rest and no spin. η is that tensor's asymmetry, from 0 to 1, and near 1 the sign of C_Q means little. Q is 2.85783 for ²H, −25.58 for ¹⁷O, 772 for ¹¹⁵In, 107 for ⁷¹Ga and 122 for ⁶⁷Zn, in mb (Pyykkö, Mol. Phys. 116, 1328, 2018), the last good to 8%. The cores are frozen, so their polarisation is left out. Semicore r²SCAN frees the s and p shells under the metals' d shells, with their _sv_GW potentials at 520 eV. In, Ga and Zn count as bonded to O within 2.65, 2.35 and 2.5 Å, and to H within 2.45, 2.2 and 2.25, and H to O within 1.3. Against PySCF's r²SCAN with all electrons in 11 small molecules, the gradients at In, Ga and Zn were on average 10 to 12% too small with the usual potentials, and 2 to 4% with semicore ones, which free the next s and p shells. With either they were about 4% too small at O, and 3% too large at H. In four cells of amorphous InGaZnO₄, semicore potentials raised In's by 10%, Ga's by 9% and Zn's by 4%. No value here is corrected for that. In five defects' cells with the usual potentials, a cutoff of 600 eV or four k-points moved an element's in r²SCAN by under 1% on average. No larger cell was tried, and no second code has repeated a film. Against seven measured couplings of Zn, Ga and O in crystalline oxides and hydroxides, r²SCAN's median miss was 20%, which misses our bar of 15%, LAK's 20% and HSE06's 18%. r²SCAN's were 20 to 26% too small at three Ga, 43% at the one Zn, and up to 17% too large at three O. With semicore potentials, which we tried afterwards, its median miss was 18%. We found none at In or H, or in a film. The methods share their atoms, so they can agree on a difference that is only the sample's scatter."], "members": [{"member": "In:Ga:Zn = 5:0:1, cooled at 30 K/ps", "note": "Over 7 values, with a standard error of about 0.7.", "r²SCAN": 20.6, "LAK": 21.0, "HSE06": 21.1, "semicore r²SCAN": 21.3}, {"member": "In:Ga:Zn = 2:0:1, cooled at 30 K/ps", "note": "Over 8 values, with a standard error of about 0.5.", "r²SCAN": 20.7, "LAK": 21.1, "HSE06": 21.3, "semicore r²SCAN": 21.5}, {"member": "In:Ga:Zn = 1:0:1, cooled at 10 K/ps", "note": "Over 7 values, with a standard error of about 0.5.", "r²SCAN": 21.2, "LAK": 21.6, "HSE06": 21.7, "semicore r²SCAN": 21.8}, {"member": "In:Ga:Zn = 1:0:2, cooled at 10 K/ps", "note": "Over 7 values, with a standard error of about 0.4.", "r²SCAN": 20.3, "LAK": 20.7, "HSE06": 20.9, "semicore r²SCAN": 21.0}, {"member": "In:Ga:Zn = 1:0:3, cooled at 30 K/ps", "note": "Over 7 values, with a standard error of about 0.3.", "r²SCAN": 20.5, "LAK": 20.9, "HSE06": 21.0, "semicore r²SCAN": 21.2}, {"member": "In:Ga:Zn = 1:0:5, cooled at 30 K/ps", "note": "Over 6 values, with a standard error of about 0.3.", "r²SCAN": 19.9, "LAK": 20.3, "HSE06": 20.5, "semicore r²SCAN": 20.7}], "agreement": {"margin": 0.9, "all methods": {"on_each_member's_sign": {"agree": 6, "disagree": 0}, "on_each_pair's_order": {"agree": 1, "disagree": 0, "too_close_to_tell": 14}}, "LAK against r²SCAN": {"on_each_member's_sign": {"agree": 6, "disagree": 0}, "on_each_pair's_order": {"agree": 1, "disagree": 0, "too_close_to_tell": 14}, "mean_difference": 0.4, "mean_absolute_difference_as_percent_of_the_mean_size": 1.9, "mean_absolute_difference_in_changes_between_members_as_percent_of_their_mean_size": null}, "HSE06 against r²SCAN": {"on_each_member's_sign": {"agree": 6, "disagree": 0}, "on_each_pair's_order": {"agree": 1, "disagree": 0, "too_close_to_tell": 14}, "mean_difference": 0.55, "mean_absolute_difference_as_percent_of_the_mean_size": 2.7, "mean_absolute_difference_in_changes_between_members_as_percent_of_their_mean_size": null}, "semicore r²SCAN against r²SCAN": {"on_each_member's_sign": {"agree": 6, "disagree": 0}, "on_each_pair's_order": {"agree": 1, "disagree": 0, "too_close_to_tell": 14}, "mean_difference": 0.717, "mean_absolute_difference_as_percent_of_the_mean_size": 3.5, "mean_absolute_difference_in_changes_between_members_as_percent_of_their_mean_size": null}}}]}